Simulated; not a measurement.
{"material": "amorphous Si₄₀N₃₀C₁₉H₁₁ at 2.540 g/cm³", "family": "covalent amorphous films", "design": {"base": "Si", "second": "H", "second_percent": 11, "third": "N", "third_percent": 30, "fourth": "C", "fourth_percent": 19, "packing": 92}, "nominal_atomic_percent": {"C": 19.0, "H": 11.0, "N": 30.0, "Si": 40.0}, "method": "One cell of this glass, which learned potentials quenched from the melt and DFT then relaxed. One cell's values scatter about the glass's. Springs hindered gas molecules from forming while it was hot, and where there is Si they also hinder any O from bonding to C or H. The density is an input. So fast a quench leaves far more dangling bonds than a real film has, and the composition may really crystallise or unmix. VASP then calculated the cells in r²SCAN+rVV10 at one k-point, without spin. A cell counts as relaxed if no force is over 0.15 eV/Å. A learned potential proposes how the ions follow a strain or a field, and directions in which it slides are pinned. That can leave one cell's modulus a fifth too high. The moduli are Voigt's averages, an upper bound. Neighbours are counted within 0.4 Å of the sum of their covalent radii but not across four-membered rings, and their means are over the atoms other than hydrogen. The mean bond length averages each kind of bond's median, and leaves out bonds to hydrogen. The formation energy is from the elements' crystals and molecules, whose runs had their own cutoff and k-meshes, with no correction. The electrons' responses are plain r²SCAN's. The spectrum is of independent electrons on a finer mesh, with the empty bands raised by HSE06's shift. The index is at 633 nm, from ε∞ in a finite field, with that spectrum's dispersion. A defect's absorption can pull a cell's index below √ε∞.", "check_against_measurements": {"summary": "Against measurements on deposited films, at their measured densities, this method's mean error, and its root-mean-square error in a change, were: Young's modulus 15% high and 31% (9 cases, and 4 with no value); index 31% high and 76% (10 cases, and 7 with no value); dielectric constant κ 4% low and 23% (13 cases, and 1 with no value). Over amorphous materials of all sorts, they were 1% high and 2% for 50 bond lengths, and 1% high and 13% for 53 coordination numbers. The index did no better than predicting no change. No formation energy or thermal conductivity was compared.", "properties": {"Young's modulus": {"bar": "missed, with an error in a change of 31%, against a bar of 22% and 143% for predicting no change", "least_change_taken_as_resolved": "37%"}, "dielectric constant κ": {"bar": "missed, with an error in a change of 23%, against a bar of 15% and 40% for predicting no change", "least_change_taken_as_resolved": "27%"}, "mean bond length": {"bar": "missed, with an error in a change of 2.7% among films, against a bar of 2% and 22% for predicting no change", "least_change_taken_as_resolved": "4%"}, "mean coordination number": {"bar": "missed, with an error in a change of 13% (15% among films), against a bar of 10% and 69% for predicting no change", "least_change_taken_as_resolved": "17%"}}, "failed": {"refractive index": "an error in a change of 76%, against a bar of 3.5% and 18% for predicting no change"}}, "atoms_in_the_cell": {"C": 21, "H": 11, "N": 33, "Si": 43}, "density_g_per_cm3": 2.54, "youngs_modulus_gpa": 201.581, "mean_coordination": 3.619, "mean_bond_length_angstrom": 1.824, "formation_energy_ev_per_atom": -0.448, "pressure_gpa": -6.646, "static_dielectric_constant": 8.193, "refractive_index": 2.243, "bulk_modulus_gpa": 113.19, "shear_modulus_gpa": 83.77, "electronic_dielectric_constant": 4.732, "hse06_gap_between_levels_at_gamma_ev": 2.685, "failures": [], "structure_from_the_learned_potential": {"cubic_cell_side_angstrom": 10.812, "positions_angstrom": {"C": [[8.706, 3.768, 7.023], [6.07, 8.061, 9.608], [0.666, 6.914, 4.147], [7.161, 0.334, 6.226], [6.201, 5.063, 8.733], [8.07, 8.077, 7.083], [1.117, 2.847, 5.88], [5.49, 7.005, 5.076], [9.427, 10.314, 5.565], [4.212, 0.869, 1.78], [3.319, 5.729, 9.522], [3.933, 1.132, 6.511], [5.752, 2.732, 10.706], [3.043, 3.828, 0.683], [4.819, 0.043, 9.494], [6.653, 2.377, 8.174], [5.401, 3.307, 2.886], [10.021, 10.491, 0.764], [8.73, 3.84, 10.206], [1.404, 9.682, 2.658], [8.162, 6.104, 4.6]], "H": [[0.719, 6.579, 5.199], [0.323, 6.12, 8.745], [9.109, 7.71, 6.948], [9.388, 9.727, 1.237], [9.777, 3.66, 7.22], [4.987, 7.952, 4.829], [3.23, 2.783, 4.274], [7.476, 5.937, 3.747], [5.655, 6.602, 4.065], [7.295, 8.529, 3.348], [6.011, 5.368, 7.693]], "N": [[2.044, 0.505, 8.787], [9.918, 4.341, 4.307], [8.113, 3.108, 1.947], [2.544, 9.292, 5.35], [3.165, 6.815, 6.744], [9.556, 5.832, 1.856], [10.197, 1.454, 9.274], [2.305, 6.701, 1.71], [7.071, 0.686, 3.222], [10.799, 9.801, 5.259], [4.94, 9.304, 6.925], [2.747, 9.414, 0.171], [7.707, 1.011, 10.573], [4.968, 6.48, 0.616], [0.623, 1.716, 6.544], [3.392, 5.429, 4.095], [1.103, 3.25, 9.087], [4.854, 10.541, 4.418], [1.527, 1.481, 1.758], [4.662, 4.205, 5.896], [9.249, 7.605, 10.163], [5.326, 9.415, 1.509], [3.774, 2.919, 8.532], [8.615, 9.945, 8.819], [10.805, 3.445, 0.82], [7.395, 8.876, 4.306], [2.073, 3.557, 6.348], [7.382, 7.57, 1.524], [1.367, 4.098, 3.037], [7.477, 2.966, 4.894], [10.722, 1.517, 3.784], [3.047, 8.648, 8.436], [0.828, 7.002, 8.798]], "Si": [[4.581, 2.742, 1.351], [1.519, 3.207, 1.572], [7.493, 2.213, 6.51], [5.511, 10.742, 2.804], [1.899, 9.678, 9.464], [9.292, 4.199, 1.219], [3.36, 5.799, 0.635], [0.211, 8.11, 10.063], [9.183, 0.264, 10.071], [4.9, 9.187, 8.666], [0.216, 0.38, 2.094], [6.996, 2.533, 3.267], [5.434, 3.414, 9.03], [7.955, 8.3, 8.992], [1.68, 8.395, 1.225], [3.213, 0.104, 4.912], [7.266, 7.519, 5.432], [5.262, 6.294, 9.714], [5.937, 7.959, 0.803], [7.791, 3.988, 8.624], [5.392, 10.777, 6.053], [0.811, 1.637, 8.352], [8.741, 7.014, 0.894], [6.295, 1.217, 9.628], [9.814, 5.975, 3.679], [0.353, 3.198, 4.137], [7.814, 10.522, 4.547], [8.386, 9.961, 7.057], [4.119, 5.875, 5.608], [2.52, 6.892, 8.392], [10.671, 0.721, 5.292], [1.088, 8.867, 4.336], [10.417, 3.035, 10.02], [7.563, 2.637, 0.367], [3.381, 8.547, 6.62], [3.654, 3.033, 6.638], [1.964, 5.806, 3.231], [8.47, 4.356, 5.266], [2.616, 0.489, 2.661], [4.254, 3.861, 4.128], [3.633, 1.034, 8.363], [4.208, 10.336, 0.509], [2.665, 3.903, 9.602]]}}, "structure_relaxed_by_dft": {"cubic_cell_side_angstrom": 10.812, "positions_angstrom": {"C": [[8.7, 3.738, 7.021], [6.083, 8.063, 9.611], [0.672, 6.914, 4.147], [7.157, 0.361, 6.221], [6.189, 5.061, 8.722], [8.051, 8.098, 7.074], [1.104, 2.862, 5.897], [5.493, 7.009, 5.075], [9.419, 10.331, 5.569], [4.215, 0.883, 1.781], [3.319, 5.723, 9.522], [3.924, 1.127, 6.508], [5.754, 2.73, 10.706], [3.044, 3.826, 0.679], [4.814, 0.043, 9.502], [6.664, 2.372, 8.188], [5.398, 3.331, 2.881], [10.016, 10.479, 0.795], [8.731, 3.856, 10.221], [1.41, 9.687, 2.675], [8.174, 6.113, 4.609]], "H": [[0.726, 6.567, 5.2], [0.314, 6.097, 8.68], [9.102, 7.771, 6.917], [9.372, 9.731, 1.291], [9.772, 3.624, 7.215], [4.978, 7.952, 4.826], [3.208, 2.765, 4.29], [7.493, 5.931, 3.754], [5.663, 6.599, 4.064], [7.316, 8.533, 3.314], [5.998, 5.357, 7.676]], "N": [[2.034, 0.489, 8.796], [9.924, 4.336, 4.3], [8.111, 3.116, 1.951], [2.549, 9.282, 5.358], [3.184, 6.81, 6.748], [9.563, 5.836, 1.864], [10.184, 1.451, 9.287], [2.282, 6.708, 1.697], [7.074, 0.7, 3.222], [0.003, 9.811, 5.296], [4.944, 9.31, 6.935], [2.753, 9.419, 0.178], [7.707, 1.011, 10.594], [4.958, 6.496, 0.613], [0.606, 1.721, 6.563], [3.394, 5.428, 4.086], [1.1, 3.244, 9.099], [4.855, 10.538, 4.41], [1.532, 1.477, 1.748], [4.651, 4.194, 5.889], [9.251, 7.594, 10.134], [5.333, 9.425, 1.508], [3.776, 2.905, 8.541], [8.605, 9.947, 8.832], [10.809, 3.443, 0.824], [7.411, 8.881, 4.275], [2.065, 3.558, 6.375], [7.397, 7.568, 1.508], [1.372, 4.1, 3.031], [7.479, 2.973, 4.888], [10.756, 1.514, 3.789], [3.049, 8.636, 8.452], [0.815, 6.983, 8.753]], "Si": [[4.584, 2.75, 1.354], [1.527, 3.205, 1.567], [7.478, 2.224, 6.506], [5.521, 10.749, 2.796], [1.914, 9.671, 9.47], [9.3, 4.202, 1.23], [3.353, 5.8, 0.633], [0.204, 8.09, 10.021], [9.178, 0.259, 10.097], [4.912, 9.183, 8.677], [0.21, 0.39, 2.115], [6.988, 2.547, 3.264], [5.436, 3.41, 9.029], [7.952, 8.294, 8.982], [1.673, 8.418, 1.227], [3.216, 0.094, 4.914], [7.269, 7.536, 5.413], [5.26, 6.3, 9.711], [5.946, 7.963, 0.803], [7.788, 3.978, 8.63], [5.396, 10.78, 6.052], [0.802, 1.634, 8.363], [8.754, 7.004, 0.876], [6.297, 1.213, 9.639], [9.822, 5.978, 3.679], [0.368, 3.204, 4.138], [7.816, 10.533, 4.534], [8.365, 9.988, 7.068], [4.123, 5.871, 5.599], [2.516, 6.878, 8.384], [10.697, 0.719, 5.303], [1.092, 8.86, 4.346], [10.409, 3.036, 10.027], [7.56, 2.647, 0.373], [3.395, 8.545, 6.626], [3.646, 3.017, 6.638], [1.963, 5.806, 3.227], [8.479, 4.358, 5.267], [2.614, 0.483, 2.652], [4.235, 3.845, 4.119], [3.633, 1.018, 8.367], [4.213, 10.346, 0.51], [2.671, 3.895, 9.61]]}}, "run_times": ["melt and quenches on learned NEPs in LAMMPS, and an anneal on PET-MAD-S 1.6, 6 runs (106 to 108 atoms): 2,938 to 7,627 s each on 4 vCPUs (AMD EPYC, Intel Xeon).", "r²SCAN+rVV10 relaxation in VASP, 6 runs (106 to 108 atoms): 250 to 1,441 s each on 16 vCPUs (AMD EPYC, Intel Xeon).", "r²SCAN response to a field in VASP, 3 runs (107 to 108 atoms): 768 to 2,772 s each on 16 vCPUs (AMD EPYC).", "r²SCAN+rVV10 force constants in VASP, 3 runs (107 to 108 atoms): 431 to 904 s each on 16 vCPUs (AMD EPYC, Intel Xeon).", "r²SCAN+rVV10 elastic constants in VASP, 6 runs (106 to 108 atoms): 619 to 1,175 s each on 16 vCPUs (AMD EPYC, Intel Xeon).", "HSE06 levels in VASP, 4 runs (107 to 108 atoms): 88 to 128 s each on 16 vCPUs (AMD EPYC, Intel Xeon).", "r²SCAN optical spectrum in VASP, 4 runs (107 to 108 atoms): 258 to 468 s each on 16 vCPUs (AMD EPYC, Intel Xeon).", "r²SCAN response to a field in VASP, with no result: 100 s on 16 vCPUs (AMD EPYC)."]}